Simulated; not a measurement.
{"formula": "YPt", "space_group": "Pnma", "property": "relaxed structure and ground state", "method": {"name": "r²SCAN0", "program": "dft", "in_general": "The crystal is relaxed with density functional theory in a plane-wave PAW code, using r²SCAN0, a hybrid of r²SCAN with a quarter of exact exchange, with spin. DFT starts from a learned potential's guess (PET-MAD or PET-OMat) where that lies near the starting structure, and from the starting structure too where the guess goes far. A few collinear magnetic orders are tried wherever a moment survives, and the relaxation keeps the starting symmetry unless such an order lowers it. All this is at 0 K, for perfectly ordered crystals, without zero-point energy, spin–orbit coupling, a Hubbard U or long-range dispersion forces. Here r²SCAN relaxes each crystal first and searches its magnetic orders. r²SCAN0 then relaxes it again on a coarser k-mesh, and its energy is corrected to the usual mesh by the change that r²SCAN shows between the two. In HSE06, where we tested it, that leaves an error of about 2 meV per atom in an insulator, and up to 20 in a metal. Where both functionals give a crystal no moments and a gap of over 0.15 eV, and r²SCAN shows that the coarser mesh displaces its structure, that is corrected in the same way."}, "notes": ["r²SCAN0 began from r²SCAN's result, and ran on a coarser k-mesh. Its energy is corrected to the usual mesh by the change that r²SCAN shows between the two, which in a metal leaves it uncertain by 5 to 20 meV per atom."], "caution": "Some of these results are doubtful; see the notes after them.", "structure": {"cell": {"a": 7.006, "b": 4.521, "c": 5.541}, "sites": [["Y", "4c", 0.1826, 0.25, 0.1396], ["Pt", "4c", 0.0417, 0.25, 0.6521]], "relaxed_in": "r²SCAN0", "starting_structure": "a calculated one from the Materials Project", "before_relaxation": {"space_group": "Pnma", "cell": {"a": 7.046, "b": 4.514, "c": 5.552}, "sites": [["Y", "4c", 0.182, 0.25, 0.1396], ["Pt", "4c", 0.0428, 0.25, 0.6529]]}}, "values": {"volume_Å3_per_atom": 21.94, "density_g_per_cm3": 10.75, "band_gap_eV": 0.0, "magnetic_order": "none"}, "notes_on_the_results": {"notes": ["Relaxed YPt: space group Pnma, 8 atoms in the primitive cell, 21.94 Å³ per atom, 10.75 g/cm³", "Neighbours: Y has 7 Pt at 2.88 to 3.01 Å and 8 Y (4 at 3.70, 2 at 3.71 and 2 at 3.75 Å). Pt has 7 Y at 2.88 to 3.01 Å and 2 Pt at 2.88 Å.", "Formation energy: −1.472 eV per atom, from hcp Y (space group P6_3/mmc, antiferromagnetic in the lowest state that our search found in r²SCAN0, unlike the real metal) and fcc Pt (space group Fm-3m; taken without spin, since in our test a weakly magnetic state that lay 0.09 eV per atom lower on a coarse k-mesh couldn't be kept through a relaxation).", "Magnetism: no moments. No lower state with moments came from a search in r²SCAN, or from a start with high spins in r²SCAN0.", "r²SCAN had relaxed the crystal to 22.06 Å³ per atom.", "Band gap (r²SCAN0): none, so it is a metal."], "on_the_method": {"caveats": ["Formation energy: −1.472 eV per atom, from hcp Y (space group P6_3/mmc, antiferromagnetic in the lowest state that our search found in r²SCAN0, unlike the real metal) and fcc Pt (space group Fm-3m; taken without spin, since in our test a weakly magnetic state that lay 0.09 eV per atom lower on a coarse k-mesh couldn't be kept through a relaxation)."]}}, "run_times": {"this_calculation": ["r²SCAN single point, 9 runs: from 5 s (8 atoms, 192 k-points, light settings) to 44 s (16 atoms, 96 k-points, spin-polarised, light settings) on 4 vCPUs, summing to 2.5 min.", "r²SCAN single point (8 atoms, 180 k-points, spin-polarised, light settings): 3 s on one H100 GPU.", "r²SCAN single point, 4 runs: from 6 s (8 atoms, 180 k-points, spin-polarised, light settings) to 17 s (16 atoms, 96 k-points, spin-polarised, light settings) on 16 vCPUs, summing to 39 s.", "r²SCAN relaxation (8 atoms, 224 k-points, 5 steps): 16 s on 4 vCPUs (Intel Xeon 6975P-C).", "r²SCAN0 single point, 3 runs (8 atoms, 90 k-points): from 97 s to 5.0 min (spin-polarised) on 16 vCPUs, summing to 11 min.", "r²SCAN0 relaxation (8 atoms, 90 k-points, 5 steps): 4.7 min on 16 vCPUs (Intel Xeon).", "Together these used 4.5 vCPU-hours and 3 s of an H100."]}}